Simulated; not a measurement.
{"formula": "Sr3SbP", "space_group": "P2_1/c", "property": "refractive index and optical absorption", "method": {"name": "r²SCAN+rVV10 by independent particles, moved to HSE06's gap, without excitons, local fields, phonons or spin–orbit coupling", "program": "dft", "known_error": "In our tests on 54 crystals with direct gaps over 1.2 eV, it missed the refractive index measured below the gap by 3% on average, while Abbe numbers were about a quarter too high, and absorption near the edge was often only half the measured."}, "notes": ["If p, d or f levels of Sb form a band edge, spin–orbit coupling mixes them, which can brighten a weak or forbidden transition, though not one that parity forbids, and can shrink the spread between polarisations.", "The onsets share the error of HSE06's gap. In our tests on 150 semiconductors to which it gave 1 to 4 eV, HSE06 missed the measured gap by 0.3 eV on average, and was up to about 1 eV too narrow in ionic ones.", "The remaining notes are on the crystal's structure and ground state.", "Without spin–orbit coupling, a narrow gap in r²SCAN+rVV10 of a compound of Sb, Te, Hg or Tl can be too wide as well as too narrow."], "caution": "The crystal's structure or ground state is in some doubt; see the notes after the results.", "values": {"refractive_index_at_long_wavelengths": 2.86, "electronic_permittivity": 8.19, "refractive_index_at_589_nm": 3.86, "refractive_index_at_589_nm_by_polarisation": {"along b": 3.69, "at 24° from c": 3.76, "at 15° from a": 4.12}, "birefringence_at_long_wavelengths": 0.071, "birefringence_at_589_nm": 0.424, "abbe_number": null, "onset_of_direct_absorption_at_1_per_μm_eV": 1.55, "onset_above_band_gap_eV": 0.26, "onset_of_direct_absorption_at_10_per_μm_eV": 1.97, "direct_absorption_at_589_nm_per_μm": 18, "efficiency_of_an_ideal_solar_cell_0.5_μm_thick_by_direct_absorption_percent": 26.9}, "structure": {"cell": {"a": 9.192, "b": 8.461, "c": 8.864, "beta": 99.17}, "sites": [["Sr", "4e", 0.0508, -0.0024, 0.2191], ["Sr", "4e", 0.262, 0.6136, 0.081], ["Sr", "4e", 0.3689, 0.2051, 0.9814], ["Sb", "4e", 0.4115, 0.5655, 0.7637], ["P", "4e", 0.0586, 0.218, 0.5105]], "relaxed_in": "r²SCAN+rVV10", "starting_structure": "a calculated one from the Alexandria database"}, "ground_state": {"method": "r²SCAN+rVV10", "program": "dft", "energy_above_hull_meV_per_atom": 43, "magnetic_order": "none"}, "notes_on_the_results": {"notes": ["Every transition is moved up by 0.23 eV, which makes the least direct gap 1.30 eV, as in HSE06. That is also its band gap, to within 0.02 eV.", "The transition across r²SCAN+rVV10's least direct gap, at Γ, is weak: its Kane energy 2|p|²/m is 0.63 eV, as a mean over polarisations. The first transition at that point whose mean Kane energy is 1 eV or more lies 0.41 eV higher.", "Some polarisation reaches 1 per μm at 1.36 eV, and at 1.59 eV all of them do, a spread of 0.23 eV. The first polarisation lies along b and the last at 31° from a, 90° apart.", "Up to 8 eV, the mean ε₂, smoothed by 0.1 eV, has a peak of 9.3 at 2.9 eV.", "Light of 589 nm lies above the direct gap, so the index there is the real part of a complex one, which we haven't tested and which can change fast with the wavelength. The mean index doesn't rise from 656 nm to 486, where it is 3.71 and 3.29, so it has no Abbe number.", "Sunlight (AM1.5G) offers 36.0 mA/cm² above the band gap of 1.29 eV, of which a film 500 nm thick on a mirror, with no reflection at its front, absorbs 29.5. With only the radiative loss of a perfect absorber with that gap, a film's efficiency would be 26.9%.", "The remaining notes are on the crystal's structure and ground state.", "The crystal lies 43 meV per atom above another structure of this formula, one built by analogy with a form of Ca₃SbP, in space group Pnma."]}, "run_times": {"this_property": ["HSE06 single point with band energies (20 atoms, 3×3×3 k-mesh, bands at 11 k-points): 34 s on 32 vCPUs (AMD EPYC).", "r²SCAN+rVV10 single point with independent-particle optics (20 atoms, 24 k-points, 277 bands, k·p interpolation between the k-points): 3.8 min on 4 vCPUs (AMD EPYC).", "r²SCAN+rVV10 single point with independent-particle optics (20 atoms, 24 k-points, 1 k-point for the optics, 93 empty bands): 27 s on 16 vCPUs (AMD EPYC).", "Together these used 41 vCPU-minutes."]}}